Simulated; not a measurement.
{"formula": "Nb2CuAs", "space_group": "P2_1/m", "property": "Bader charges", "method": {"name": "r²SCAN, with Bader's analysis of the density", "program": "our DFT code", "known_error": "In our tests on over 100 crystals, our DFT code's and VASP's mean charges of an element differed by 0.01 e in the median, and by about 0.3 e at most, in perchlorates, where our DFT code's match a calculation with all the electrons."}, "notes": ["A Bader charge is not an oxidation state: in a salt it's usually smaller, and in an alloy it also counts how the atoms share the space.", "Our own script averages the atoms' charges, and gives any maximum of the density on a bond between two like atoms of a non-metal or metalloid to those atoms.", "Electrons between the atoms, as in an electride, count as an atom's unless the density has a maximum there."], "structure": {"cell": {"a": 5.171, "b": 3.658, "c": 7.023, "beta": 109.34}, "sites": [["Nb", "2e", 0.1855, 0.25, 0.4236], ["Nb", "2e", 0.1871, 0.25, 0.9235], ["Cu", "2e", 0.6559, 0.25, 0.7875], ["As", "2e", 0.6433, 0.25, 0.2844]], "relaxed_in": "r²SCAN", "starting_structure": "a calculated one from the Alexandria database"}, "values": {"mean_charges_e": {"Nb": 0.97, "Cu": -0.74, "As": -1.2}, "mean_basin_volumes_Å3": {"Nb": 15.2, "Cu": 13.8, "As": 18.4}}, "ground_state": {"method": "r²SCAN", "program": "our DFT code", "energy_above_hull_meV_per_atom": 78, "magnetic_order": "none"}, "run_times": {"this_property": ["Our DFT code, r²SCAN single point with Bader charges (8 atoms, 672 k-points): 15 s on 16 vCPUs (AMD EPYC)."]}}